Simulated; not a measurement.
{"formula": "BaSrS2", "space_group": "R-3m", "property": "infrared spectrum", "method": {"name": "r²SCAN+rVV10, from the harmonic vibrations at Γ and the Born charges, with the response to a field in r²SCAN", "program": "dft", "known_error": "In our tests of r²SCAN on 200 measured infrared and Raman lines of 41 crystals, half of the frequencies were within 1.6% and nine in ten within 7%, soft ones worst, but no intensity was compared with a measurement."}, "notes": ["By symmetry, the optical modes are A1g + Eg, seen in Raman spectra alone; and 2A2u + 2Eu, seen in infrared spectra alone.", "Only a few kinds of bond are examined in naming a mode's motion, so it may also stretch others.", "The lines are at their harmonic, transverse frequencies. Stability away from Γ wasn't calculated. Intensities are areas, averaged over directions and for a mole of the formula as it's written. A relative one has the largest as 100, and is null where symmetry forbids the line. Brackets give the direction of the field that is absorbed. Only the main shares of the kinetic energy are given.", "The remaining notes are on the crystal's structure and ground state.", "The gap in r²SCAN+rVV10 is typically 20 to 30% too narrow, by our tests."], "structure": {"cell": {"a": 4.382, "c": 21.543}, "sites": [["Ba", "3a", 0, 0, 0], ["Sr", "3b", 0, 0, 0.5], ["S", "6c", 0, 0, 0.2453]], "relaxed_in": "r²SCAN+rVV10", "starting_structure": "a calculated one from the Alexandria database"}, "values": {"infrared_active_lines": 4, "strongest_line_cm-1": 171, "its_intensity_km_per_mol": 950, "total_intensity_km_per_mol": 1441, "highest_polar_longitudinal_frequency_cm-1": 275, "lines": [{"frequency_cm-1": 90, "symmetry": "Eu (⊥ c)", "relative_intensity": 0, "raman_active": false, "kinetic_energy": "Sr 52%, Ba 46%"}, {"frequency_cm-1": 154, "symmetry": "A2u (∥ c)", "relative_intensity": 11, "raman_active": false, "kinetic_energy": "Ba 52%, Sr 26%, S 22%", "motion": "stretches Ba–S"}, {"frequency_cm-1": 171, "symmetry": "Eu (⊥ c)", "relative_intensity": 100, "raman_active": false, "kinetic_energy": "S 75%, Sr 18%", "motion": "stretches Sr–S and Ba–S"}, {"frequency_cm-1": 175, "symmetry": "A2u (∥ c)", "relative_intensity": 40, "raman_active": false, "kinetic_energy": "S 56%, Sr 44%", "motion": "stretches Sr–S"}, {"frequency_cm-1": 181, "symmetry": "Eg", "relative_intensity": null, "raman_active": true, "kinetic_energy": "S 100%"}, {"frequency_cm-1": 242, "symmetry": "A1g", "relative_intensity": null, "raman_active": true, "kinetic_energy": "S 100%", "motion": "stretches Ba–S and Sr–S"}]}, "ground_state": {"method": "r²SCAN+rVV10", "program": "dft", "energy_above_hull_meV_per_atom": 13, "magnetic_order": "none"}, "notes_on_the_results": {"notes": ["The Born charges, as means over directions and each element's atoms, are 2.56 for Ba, 2.38 for Sr and −2.47 for S."]}, "run_times": {"this_property": ["r²SCAN+rVV10 finite-difference Γ-point phonons with their ground state (4 atoms, 108 k-points): 16 s on 4 vCPUs (Intel Xeon).", "r²SCAN DFPT permittivity and Born charges with their ground state (4 atoms, 108 k-points, further k-points of its own for the field's response): 11 s on 4 vCPUs (Intel Xeon).", "Together these used 1.8 vCPU-minutes."]}}